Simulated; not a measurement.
{"formula": "Rb3Pb2US6", "space_group": "C2/m", "property": "orbital make-up of the electronic states", "method": {"name": "r²SCAN+rVV10, with Löwdin's projections of the states", "program": "our DFT code", "known_error": "In our tests on 61 crystals, our DFT code and VASP agreed within 0.05 eV on a centre and 1 point on a share nine times in ten, but another choice of orbitals often changes a share by 10 to 60% of itself, and typically moves a centre by 0.1 eV, or by 0.3 for an early metal's d and 0.7 for a metal's p."}, "notes": ["Our DFT code projects the states on free atoms' orbitals, made orthogonal by Löwdin's method, and our own script averages over energy, so counts and shares are approximate.", "A shell's centre is the mean energy of the middle 80% of its filled states, over all its element's atoms, and its marks are the means around their 10% and 90% points. Its count includes its share of the bonds, so a formally empty shell has one too.", "Energies are from the valence-band top, and states are counted down to −12 eV, or −17 for Rb 4p, Pb 6s, Pb 6p, U 6d and S 3p. A shell may have gaps between its marks, so its centre is a mean and needn't be a level. Weight in a distant band can pull a mark far out, and the centre too.", "In reality the 5f states of U are much changed by spin–orbit coupling and by correlation, which are left out, so their figures are only a rough guide.", "The shares of the highest filled and the lowest empty state are means over any states that are degenerate with them. Those within 0.3 eV can differ, since a flatter band nearby can outweigh that state.", "The rest of the states lies in shells that aren't named, such as most elements' outer s, or in no orbital, as between the atoms. Most metals' empty p shells aren't projected on, so their neighbours' counts and shares take in part of that weight.", "The d shell of U is wide enough to take in part of the neighbours' states, so its weight in the filled states can be too high.", "These states are calculated without spin–orbit coupling, which would split Pb 6p and Rb 4p.", "The remaining notes are on the crystal's structure and ground state.", "A partly filled 5f shell has several states in r²SCAN, and a calculation can end in one that is up to 0.1 eV per atom above the lowest, with another gap and another ranking of the magnetic orders.", "The ground state's moments on uranium are the spins alone, without the orbital moments that spin–orbit coupling brings. The real moments on uranium, and their order, may be quite different, or they may vanish.", "r²SCAN puts the filled 5f levels of uranium too high and the empty ones too low, so the real gap may be much wider than r²SCAN's.", "With spin–orbit coupling a gap in r²SCAN+rVV10 is usually too narrow, so it needn't be nearer the real one than the gap without.", "r²SCAN+rVV10 can choose the wrong magnetic order, or give one to a crystal that really has none."], "caution": "The crystal's structure or ground state is in some doubt; see the notes after the results.", "structure": {"cell": {"a": 7.331, "b": 12.644, "c": 7.854, "beta": 107.94}, "sites": [["Rb", "2a", 0, 0, 0], ["Rb", "4g", 0, 0.3224, 0], ["Pb", "4h", 0, 0.1653, 0.5], ["U", "2d", 0, 0.5, 0.5], ["S", "4i", 0.269, 0, 0.702], ["S", "8j", 0.2158, 0.3496, 0.6975]], "relaxed_in": "r²SCAN+rVV10", "starting_structure": "a calculated one from the Alexandria database"}, "values": {"filled_shells": {"Rb 4p": {"electrons_per_atom": 6.0, "centre_eV": -10.6, "lower_mark_eV": -11.2, "upper_mark_eV": -10.4}, "Pb 6s": {"electrons_per_atom": 1.9, "centre_eV": -6.45, "lower_mark_eV": -8.9, "upper_mark_eV": -0.6}, "Pb 6p": {"electrons_per_atom": 1.5, "centre_eV": null, "lower_mark_eV": null, "upper_mark_eV": -1.7}, "U 6d": {"electrons_per_atom": 2.6, "centre_eV": null, "lower_mark_eV": null, "upper_mark_eV": -1.0}, "U 5f": {"electrons_per_atom": 2.8, "centre_eV": -0.76, "lower_mark_eV": -1.9, "upper_mark_eV": 0.0}, "S 3p": {"electrons_per_atom": 4.7, "centre_eV": -1.81, "lower_mark_eV": -3.3, "upper_mark_eV": -0.8}}, "shares_within_0.3_eV_of_the_valence_band_top_percent": {"U 5f": 69, "S 3p": 23, "Pb 6s": 6, "U 6d": 1, "the rest": 1}, "shares_within_0.3_eV_of_the_conduction_band_bottom_percent": {"U 5f": 70, "S 3p": 23, "Pb 6p": 1, "the rest": 6}, "shares_of_the_highest_filled_state_percent": {"U 5f": 99}, "shares_of_the_lowest_empty_state_percent": {"U 5f": 75, "S 3p": 11, "the rest": 15}, "other_spins_edge_below_the_valence_band_top_eV": 0.11, "other_spins_edge_above_the_conduction_band_bottom_eV": 0.32, "top_and_bottom_have_opposite_spins": false}, "ground_state": {"method": "r²SCAN+rVV10", "program": "our DFT code", "energy_above_hull_meV_per_atom": 0, "magnetic_order": "ferromagnetic", "kind_of_order_is_decided_in_this_method": false}, "notes_on_the_results": {"notes": ["Part of Pb 6p lies far down, among the s bands, which pull its lower mark down to −11.7 eV, and can pull its centre too, which comes out at −3.67 eV, so neither is given as a value.", "Part of U 6d lies far down, among the s bands, which pull its lower mark down to −12.0 eV, and can pull its centre too, which comes out at −4.32 eV, so neither is given as a value.", "The highest energy at which Rb 4p holds most of the states is −10.09 eV, and the next band begins 2.55 eV above that.", "The remaining notes are on the crystal's structure and ground state.", "The magnetic order is undecided, since the lowest states are too close to rank with confidence. The spins lie 7.3 Å or more apart and hardly couple, so they would be paramagnetic at all but the lowest temperatures.", "The gap depends on the order: in r²SCAN+rVV10 and on the same k-points, another state, with opposed spins and no net moment, has a gap that is 0.08 eV wider."]}, "run_times": {"this_property": ["Our DFT code, r²SCAN+rVV10 single point with density of states (12 atoms, 4×4×4 k-mesh, 648-point k-mesh for the density of states, spin-polarised): 56 s on 16 vCPUs (AMD EPYC)."]}}